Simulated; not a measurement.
{"formula": "YInSnCl6", "space_group": "P312", "property": "effective masses", "method": {"name": "r²SCAN+rVV10 without spin–orbit coupling or phonons, as the bare bands' conductivity masses, averaged over each edge's carriers at 300 K", "program": "The DFT code and BoltzTraP2 26.3.1", "known_error": "In our tests against HSE06 with spin–orbit coupling, r²SCAN's mean masses were 8% off for the electrons of 12 semiconductors and 13% off for the holes of nine, which were mostly too light."}, "notes": ["A carrier's mass is the harmonic mean over directions.", "The distance to the next band is the least at one k-point, among the states within 0.1 eV of the edge.", "Spin–orbit coupling on its heavy atoms can change the masses markedly.", "Coordinates of k are in the reciprocal axes of the conventional cell.", "The remaining notes are on the crystal's structure and ground state.", "The gap of a halide in r²SCAN+rVV10 is typically 25 to 35% too narrow, by our tests.", "With spin–orbit coupling a gap in r²SCAN+rVV10 is usually too narrow, so it needn't be nearer the real one than the gap without."], "caution": "Some of these results are doubtful; see the notes after them.", "values": {"electron_mass_mₑ": 1.9, "electron_masses_by_direction_mₑ": {"in the ab plane": 2.0, "along c": 1.6}, "electron_density_of_states_mass_mₑ": 3.6, "effective_density_of_conduction_states_at_300_K_per_cm3": 1.7e+20, "conduction_bottom_at": "near k = (0.33, 0.33, 0.03)", "distance_to_the_next_conduction_band_eV": 0.06, "hole_mass_mₑ": 1.5, "hole_masses_by_direction_mₑ": {"in the ab plane": 1.2, "along c": 3.2}, "hole_density_of_states_mass_mₑ": 1.7, "effective_density_of_valence_states_at_300_K_per_cm3": 5.6e+19, "valence_top_at": "Γ", "distance_to_the_next_valence_band_eV": 0.95}, "structure": {"cell": {"a": 7.196, "c": 6.362}, "sites": [["Y", "1a", 0, 0, 0], ["In", "1d", "1/3", "2/3", 0.5], ["Sn", "1e", "2/3", "1/3", 0], ["Cl", "6l", 0.3137, 0.0258, 0.2375]], "relaxed_in": "r²SCAN+rVV10", "starting_structure": "a calculated one from the Alexandria database"}, "ground_state": {"method": "r²SCAN+rVV10", "program": "dft", "energy_above_hull_meV_per_atom": 63, "magnetic_order": "none"}, "notes_on_the_results": {"notes": ["The conduction band comes within 0.02 eV of its bottom at Γ too.", "HSE06 puts a band edge in another valley, so the masses may differ from these."]}, "run_times": {"this_property": ["r²SCAN+rVV10 single point with band energies, 2 runs (9 atoms, 4×4×4 k-mesh): 11 s (bands at 1 k-point) and 20 s (bands at 37 k-points) on 4 vCPUs (Intel Xeon).", "r²SCAN+rVV10 single point with band energies, 4 runs (9 atoms, 4×4×4 k-mesh): from 7 s (bands at 196 k-points) to 19 s (bands at 320 k-points) on 16 vCPUs, summing to 46 s.", "BoltzTraP2, band interpolation and Boltzmann transport (9 atoms, 6 bands, 381 irreducible k-points): 6 s on 4 vCPUs (AMD EPYC).", "Together these used 15 vCPU-minutes."]}}